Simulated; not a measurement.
{"material": "amorphous SiO₂/largely crystalline HfO₂ with an oxide layer of 75% Ge and 25% Ta", "family": "dipole layers between amorphous silica and largely crystalline hafnia", "design": {"dopant": "Ta", "codopant": "Ge", "share": 75}, "added_cations_1e14_per_cm2": {"Ge": 5.44, "Ta": 1.81}, "method": "Learned potentials made this structure. NEP89 quenched the two films, and PET-MAD relaxed them, and then, with every mass set to 25 u, melted the middle of the stack at 5000 K, held it at 3200 K for 4.5 ps, cooled it to 1400 K in 9 ps and then to 100 K, and relaxed it. r²SCAN at 500 eV (PAW, Γ point, dipole correction) then relaxed it for up to 12 steps, towards 0.12 eV/Å. Atoms tagged 0 stayed where the potentials put them, and those tagged 2 moved as one body. The undoped stacks' and crystalline oxides' values were calculated beforehand in the DFT code, with the same PAW files. A threshold shift is the vacuum step of a blank, which is the same stack with a layer of HfO₂, less this stack's.", "check_against_measurements": "This method missed its check: for six elements, differences between mean shifts were 0.32 V off, where 0.25 was allowed and predicting no change gives 0.44. That supports a large change's direction, and not its size. The other quantities are unchecked. No measured shift was compared for Ge.", "limits": "There is no silicon channel, gate metal or fixed charge, and the layer was put at the interface by hand. The potentials have no explicit long-range electrostatics. PET-MAD's energies favour large dipoles more than r²SCAN's do, so it probably exaggerates differences between layers. The slab's free faces can set its gap. The melt's height is fixed by an assumed volume for each oxide, which the added thickness mostly repeats.", "note": "This is one small glass. Its step scatters from glass to glass by 0.6 to 1.2 V, depending on the layer, so only the mean of many is a prediction. A state's shares are as the DFT code divides it among the atoms, and another division would give other shares.", "zero_of_the_shifts": "The blank only adds HfO₂ to HfO₂, which should shift nothing, yet its vacuum step lies 0.26 ± 0.05 V from that of the stack with no layer, for an unknown cause. So the zero of these shifts is unsure by about that much, and those from the blank were mostly more negative than the measured ones. This layer's mean shift is negative from the blank and positive from the stack with no layer, so the calculation doesn't show which way it moves a threshold.", "threshold_shift_of_all_cells_V": {"mean": -0.209, "standard_error": 0.072, "cells": 126, "mean_from_the_stack_with_no_layer": 0.06}, "r2SCAN": {"vacuum_step_hafnia_less_silica_eV": -0.548, "slab_gap_eV": 3.597, "highest_filled_state_shares": {"O": 0.94, "Si": 0.0, "Hf": 0.05, "Ge": 0.01, "Ta": 0.0}, "lowest_empty_state_shares": {"O": 0.54, "Si": 0.02, "Hf": 0.18, "Ge": 0.23, "Ta": 0.03}, "threshold_shift_V": 0.094, "largest_force_left_eV_per_angstrom": 0.091, "dopants": {"Ge": {"effective_coordination_number": 4.07, "oxygen_bond_angstrom": 1.766, "share_of_its_oxygens_on_Si": 0.22, "share_of_its_oxygens_on_Hf": 0.7}, "Ta": {"effective_coordination_number": 4.78, "oxygen_bond_angstrom": 1.915, "share_of_its_oxygens_on_Si": 0.11, "share_of_its_oxygens_on_Hf": 0.67}}, "Si_O_Si_bridges": 44, "oxygens_on_one_Si": 8, "O_O_bonds": 0}, "structure_from_the_learned_potentials": {"cell_angstrom": [10.5, 10.5, 30.0], "elements": "O O Si Si Si O O O Si O O Si O O Si O Si O Si Si O O O O O Si O Si O O O O Si O Si Si O O Si O O O O Si O O O O O O Si O O Si O O O O O O Si O Si O Si Si O O O Si Si O O O O O O O Hf O O Hf O Hf O Hf Hf O Hf O Hf Hf O O Hf O O O Hf O O O O O O Hf O O Hf O O Hf O O Hf O Hf O Hf O Hf Hf Hf O Hf O Hf O O O Hf O O O O O O O O O Hf O O Hf O O O O O Ge O Ta O O Ge Ge Ge Ta O O O O O O O O Ge Ge O", "tags": "1110001110011001101110100001111000000010001001111010111100111110101110002211112111212211122112112221222112211121111121111221221112121211221111121111111111111111111111111", "positions_angstrom": [[5.22, 9.186, 10.895], [9.426, 0.614, 10.976], [0.847, 5.862, 11.566], [5.177, 0.056, 7.163], [10.236, 8.836, 7.549], [8.065, 0.122, 8.862], [2.311, 2.386, 13.065], [1.581, 10.029, 10.518], [6.34, 2.79, 11.622], [1.141, 4.42, 7.943], [4.697, 5.555, 5.982], [1.085, 2.741, 12.098], [7.975, 2.758, 11.574], [2.021, 5.082, 5.578], [1.091, 3.98, 6.376], [0.808, 8.949, 12.864], [4.556, 7.737, 11.274], [6.965, 6.523, 7.126], [9.019, 9.929, 9.973], [4.816, 4.952, 9.757], [1.308, 6.154, 10.009], [5.476, 10.496, 8.726], [8.166, 6.694, 9.555], [4.266, 1.364, 6.764], [8.49, 2.088, 7.133], [3.159, 6.142, 6.108], [2.283, 10.496, 5.792], [5.12, 0.2, 10.286], [0.698, 4.277, 11.816], [1.323, 2.117, 10.621], [4.907, 6.519, 10.238], [9.384, 10.019, 6.753], [2.674, 8.983, 6.306], [4.204, 9.258, 6.884], [2.622, 1.268, 6.776], [8.585, 3.684, 6.79], [8.774, 4.814, 7.97], [2.877, 6.382, 7.695], [2.17, 0.92, 9.944], [6.706, 0.15, 6.557], [2.934, 7.616, 5.424], [1.292, 8.655, 7.138], [3.03, 10.2, 12.658], [8.154, 0.487, 7.284], [1.854, 2.555, 6.198], [8.392, 8.815, 10.962], [3.249, 4.593, 9.541], [2.953, 7.988, 11.321], [5.566, 3.911, 10.758], [9.471, 7.399, 7.356], [6.737, 3.937, 14.436], [7.084, 4.106, 6.199], [7.481, 6.644, 12.089], [8.832, 1.508, 12.159], [6.043, 1.252, 11.128], [5.074, 7.225, 12.729], [10.009, 3.853, 5.943], [5.543, 4.683, 8.346], [1.74, 6.341, 12.853], [9.962, 6.68, 11.598], [8.544, 7.2, 11.036], [7.022, 8.395, 14.075], [2.067, 9.252, 11.848], [2.164, 1.002, 8.336], [6.553, 6.971, 13.365], [2.068, 5.464, 8.759], [10.19, 2.154, 12.852], [3.717, 0.99, 10.373], [6.003, 3.161, 13.173], [8.352, 6.4, 7.988], [6.032, 5.204, 6.872], [10.206, 9.215, 9.13], [9.376, 3.348, 22.931], [1.871, 10.208, 22.312], [9.699, 1.691, 20.876], [3.4, 4.57, 14.405], [8.272, 3.351, 14.615], [4.616, 3.617, 19.948], [3.313, 8.609, 22.761], [5.304, 0.289, 13.838], [7.612, 4.448, 20.85], [3.495, 1.023, 13.997], [9.955, 8.692, 24.576], [5.889, 3.748, 21.595], [1.901, 1.614, 24.237], [3.082, 1.572, 22.574], [5.971, 7.352, 20.534], [5.031, 5.772, 21.613], [6.297, 10.344, 17.737], [4.13, 3.39, 22.727], [8.688, 1.429, 22.726], [0.618, 0.064, 20.599], [0.452, 8.67, 20.726], [6.812, 4.764, 23.472], [5.935, 0.003, 21.587], [1.557, 5.669, 15.81], [9.767, 7.042, 22.69], [7.214, 7.755, 24.502], [5.938, 6.628, 23.551], [2.542, 0.033, 19.134], [9.882, 10.183, 22.436], [1.506, 3.564, 22.438], [1.982, 8.66, 24.391], [6.803, 1.952, 21.976], [7.809, 8.98, 20.827], [0.628, 6.935, 24.151], [1.725, 6.824, 22.452], [1.925, 1.792, 20.832], [8.14, 4.869, 18.778], [2.402, 5.097, 20.756], [1.894, 5.039, 24.46], [3.495, 1.856, 19.248], [10.032, 7.585, 18.851], [7.285, 0.78, 19.346], [2.545, 3.651, 15.94], [4.527, 6.909, 19.085], [8.721, 5.252, 22.692], [10.356, 0.356, 14.804], [0.824, 3.556, 20.411], [3.556, 7.438, 14.89], [0.918, 6.801, 20.497], [3.025, 5.185, 22.752], [0.513, 3.397, 24.132], [7.558, 6.813, 19.409], [8.384, 8.552, 23.097], [9.897, 1.432, 24.419], [3.483, 8.766, 18.999], [10.189, 5.249, 20.925], [4.482, 1.247, 20.881], [7.381, 10.345, 23.095], [3.593, 5.132, 19.035], [9.918, 5.222, 24.472], [2.375, 9.92, 15.136], [5.398, 8.4, 22.314], [7.396, 6.868, 22.111], [7.499, 2.995, 18.073], [3.943, 6.775, 23.812], [4.309, 0.033, 22.999], [9.332, 5.571, 17.321], [2.101, 3.304, 18.808], [0.372, 6.77, 17.122], [3.019, 8.153, 20.819], [10.036, 0.144, 18.889], [0.689, 10.282, 24.025], [1.653, 6.104, 18.675], [7.0, 0.147, 15.919], [3.211, 1.859, 15.764], [2.27, 8.173, 17.406], [5.923, 3.396, 15.708], [5.797, 3.402, 17.451], [5.374, 9.346, 19.725], [8.889, 1.663, 18.857], [8.088, 0.669, 13.368], [5.106, 1.736, 17.916], [0.694, 9.378, 14.57], [2.546, 6.078, 14.372], [6.852, 10.167, 14.256], [9.641, 2.087, 15.192], [7.74, 9.033, 17.912], [9.747, 3.414, 19.084], [0.175, 8.089, 15.569], [9.23, 1.646, 16.916], [6.167, 4.973, 18.182], [4.564, 9.308, 17.068], [3.952, 4.158, 17.301], [0.59, 3.108, 15.524], [3.244, 8.685, 16.061], [8.52, 8.351, 19.288], [6.636, 5.587, 14.256]]}, "structure_after_r2SCAN": {"cell_angstrom": [10.5, 10.5, 30.0], "elements": "O O Si Si Si O O O Si O O Si O O Si O Si O Si Si O O O O O Si O Si O O O O Si O Si Si O O Si O O O O Si O O O O O O Si O O Si O O O O O O Si O Si O Si Si O O O Si Si O O O O O O O Hf O O Hf O Hf O Hf Hf O Hf O Hf Hf O O Hf O O O Hf O O O O O O Hf O O Hf O O Hf O O Hf O Hf O Hf O Hf Hf Hf O Hf O Hf O O O Hf O O O O O O O O O Hf O O Hf O O O O O Ge O Ta O O Ge Ge Ge Ta O O O O O O O O Ge Ge O", "tags": "1110001110011001101110100001111000000010001001111010111100111110101110002211112111212211122112112221222112211121111121111221221112121211221111121111111111111111111111111", "positions_angstrom": [[5.24, 9.243, 10.907], [9.464, 0.668, 10.928], [0.847, 5.946, 11.526], [5.177, 0.056, 7.163], [10.236, 8.836, 7.549], [8.065, 0.122, 8.862], [2.329, 2.509, 13.001], [1.594, 10.08, 10.476], [6.369, 2.857, 11.576], [1.141, 4.42, 7.943], [4.697, 5.555, 5.982], [1.098, 2.833, 12.036], [8.0, 2.834, 11.47], [2.021, 5.082, 5.578], [1.091, 3.98, 6.376], [0.806, 9.052, 12.809], [4.559, 7.794, 11.243], [6.965, 6.523, 7.126], [9.04, 9.96, 9.966], [4.81, 4.998, 9.746], [1.309, 6.218, 9.967], [5.476, 10.496, 8.726], [8.144, 6.725, 9.543], [4.266, 1.364, 6.764], [8.49, 2.088, 7.133], [3.159, 6.142, 6.108], [2.283, 10.496, 5.792], [5.134, 0.249, 10.282], [0.718, 4.363, 11.757], [1.34, 2.183, 10.572], [4.892, 6.573, 10.2], [9.384, 10.019, 6.753], [2.674, 8.983, 6.306], [4.204, 9.258, 6.884], [2.622, 1.268, 6.776], [8.585, 3.684, 6.79], [8.774, 4.814, 7.97], [2.877, 6.382, 7.695], [2.192, 0.973, 9.936], [6.706, 0.15, 6.557], [2.934, 7.616, 5.424], [1.292, 8.655, 7.138], [3.027, 10.31, 12.61], [8.154, 0.487, 7.284], [1.854, 2.555, 6.198], [8.392, 8.866, 10.954], [3.244, 4.615, 9.555], [2.962, 8.065, 11.286], [5.564, 3.972, 10.744], [9.471, 7.399, 7.356], [6.77, 4.069, 14.362], [7.084, 4.106, 6.199], [7.464, 6.718, 12.064], [8.854, 1.592, 12.08], [6.067, 1.318, 11.088], [5.06, 7.277, 12.698], [10.009, 3.853, 5.943], [5.543, 4.683, 8.346], [1.723, 6.446, 12.808], [9.951, 6.736, 11.556], [8.531, 7.252, 11.014], [7.0, 8.52, 14.01], [2.083, 9.331, 11.817], [2.164, 1.002, 8.336], [6.546, 7.08, 13.335], [2.068, 5.464, 8.759], [10.203, 2.249, 12.774], [3.74, 1.055, 10.35], [6.05, 3.259, 13.12], [8.352, 6.4, 7.988], [6.032, 5.204, 6.872], [10.206, 9.215, 9.13], [9.424, 3.649, 22.802], [1.918, 10.51, 22.184], [9.745, 1.99, 20.757], [3.419, 4.717, 14.349], [8.312, 3.515, 14.489], [4.629, 3.895, 19.842], [3.361, 8.91, 22.632], [5.297, 0.405, 13.778], [7.646, 4.743, 20.729], [3.495, 1.153, 13.942], [10.003, 8.994, 24.447], [5.931, 4.036, 21.484], [1.949, 1.915, 24.109], [3.13, 1.874, 22.446], [5.995, 7.634, 20.415], [5.072, 6.067, 21.497], [6.331, 10.583, 17.652], [4.178, 3.692, 22.598], [8.736, 1.731, 22.598], [0.683, 0.359, 20.462], [0.519, 8.97, 20.586], [6.86, 5.066, 23.343], [5.99, 0.305, 21.459], [1.586, 5.828, 15.757], [9.815, 7.344, 22.561], [7.262, 8.057, 24.374], [5.986, 6.93, 23.422], [2.593, 0.311, 19.04], [9.929, 10.485, 22.307], [1.554, 3.866, 22.309], [2.03, 8.962, 24.262], [6.842, 2.252, 21.862], [7.865, 9.258, 20.706], [0.675, 7.236, 24.022], [1.772, 7.126, 22.324], [1.979, 2.112, 20.7], [8.15, 5.142, 18.676], [2.459, 5.385, 20.62], [1.942, 5.341, 24.332], [3.531, 2.139, 19.123], [10.067, 7.812, 18.758], [7.323, 1.039, 19.274], [2.552, 3.802, 15.895], [4.554, 7.187, 18.962], [8.769, 5.554, 22.563], [10.314, 0.485, 14.739], [0.868, 3.865, 20.272], [3.521, 7.628, 14.793], [0.967, 7.094, 20.373], [3.072, 5.486, 22.623], [0.561, 3.698, 24.003], [7.568, 7.089, 19.277], [8.432, 8.853, 22.969], [9.945, 1.733, 24.29], [3.518, 9.044, 18.876], [10.236, 5.544, 20.815], [4.528, 1.531, 20.754], [7.428, 10.647, 22.966], [3.642, 5.411, 18.899], [9.965, 5.524, 24.343], [2.351, 10.111, 15.068], [5.446, 8.702, 22.185], [7.436, 7.166, 21.98], [7.518, 3.261, 18.019], [3.991, 7.077, 23.684], [4.357, 0.334, 22.87], [9.331, 5.8, 17.197], [2.117, 3.574, 18.64], [0.378, 6.96, 17.029], [3.086, 8.434, 20.696], [10.097, 0.449, 18.762], [0.737, 10.583, 23.896], [1.679, 6.329, 18.555], [7.028, 0.326, 15.815], [3.25, 2.028, 15.698], [2.279, 8.417, 17.32], [5.983, 3.524, 15.64], [5.823, 3.632, 17.368], [5.418, 9.628, 19.567], [8.916, 1.941, 18.779], [8.075, 0.774, 13.265], [5.16, 1.956, 17.839], [0.685, 9.534, 14.496], [2.56, 6.22, 14.313], [6.852, 10.296, 14.178], [9.651, 2.249, 15.104], [7.808, 9.309, 17.805], [9.777, 3.701, 18.966], [0.166, 8.236, 15.47], [9.197, 1.88, 16.825], [6.175, 5.229, 18.072], [4.599, 9.536, 16.936], [4.005, 4.331, 17.205], [0.618, 3.244, 15.42], [3.266, 8.881, 15.968], [8.563, 8.606, 19.18], [6.644, 5.714, 14.237]]}, "run_times": ["melt and quench of 2 cells with the learned potential PET-MAD, 64 runs (169 atoms): 2,138 to 6,758 s each on 4 vCPUs (AMD EPYC, Intel Xeon).", "r²SCAN relaxation, 127 runs (169 atoms): 109 to 902 s each on 16 vCPUs (AMD EPYC, Intel Xeon).", "HSE06 single point, 4 runs (169 atoms): 449 to 876 s each on 16 vCPUs (AMD EPYC, Intel Xeon)."]}